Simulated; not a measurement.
{"formula": "Ti2Ir3In", "space_group": "P4/mmm", "property": "Mössbauer parameters", "of": {"nucleus": "193Ir"}, "method": {"name": "r²SCAN", "program": "dft", "known_error": "These runs use's own PAW data, which differ from the ground state's."}, "notes": ["Spin–orbit coupling is left out, which can move the gradients at and beside Ir and In. In our tests it moved some heavy elements' by next to nothing, and Bi's in Bi₂Se₃ by over half."], "structure": {"cell": {"a": 2.967, "c": 10.614}, "sites": [["Ti", "2g", 0, 0, 0.1631], ["Ir", "1c", 0.5, 0.5, 0], ["Ir", "2h", 0.5, 0.5, 0.3118], ["In", "1b", 0, 0, 0.5]], "relaxed_in": "r²SCAN", "starting_structure": "a calculated one from the Alexandria database"}, "values": {"sites": {"Ir1": {"isomer_shift_mm_per_s": 1.18, "quadrupole_splitting_mm_per_s": 1.69, "Vzz_1e21_V_per_m2": 10.9, "asymmetry": 0, "Vzz_axis": "along c"}, "Ir2": {"isomer_shift_mm_per_s": 0.46, "quadrupole_splitting_mm_per_s": 0.61, "Vzz_1e21_V_per_m2": 3.98, "asymmetry": 0, "Vzz_axis": "along c"}}, "mean_isomer_shift_mm_per_s": 0.7}, "ground_state": {"method": "r²SCAN", "program": "dft", "energy_above_hull_meV_per_atom": 46, "magnetic_order": "none"}, "notes_on_the_results": {"notes": ["The parameters are for atoms at rest. Velocities are for the γ ray of 73 keV. The splitting has the sign of eQVzz, for the ground level's tabulated quadrupole moment Q of +751 mb (Stone, IAEA, INDC(NDS)-0833, 2021). A site's number counts its element's sites in the structure's order.", "By Löwdin's projections in the DFT code, Ir1's d orbitals hold 8.02 electrons, and dxy + dx²−y² − (dxz + dyz)/2 − dz² is −0.13, with z along the axis of Vzz; Ir2's d orbitals hold 8.09 electrons, and dxy + dx²−y² − (dxz + dyz)/2 − dz² is −0.15, with z along the axis of Vzz. These counts move charge from anions to cations, so they compare only between sites with like neighbours, and to about 0.03 electron. A positive imbalance makes Vzz more positive, but uneven p orbitals, which aren't counted, often outweigh it.", "The isomer shift is against Ir metal, from the density at the nucleus by a straight line that is fitted to the measured shifts of 7 sites. So few sites make the known error itself unsure, and five of them are complex ions, which we calculated in salts of our own choice."]}, "run_times": {"this_property": ["r²SCAN single point with electric field gradients (6 atoms, 4,232 k-points): 2.2 min on 4 vCPUs (Intel Xeon).", "r²SCAN single point with electric field gradients on a coarser k-mesh as a check (6 atoms, 1,936 k-points): 49 s on 4 vCPUs (Intel Xeon).", "r²SCAN single point (6 atoms, 972 k-points): 19 s on 4 vCPUs (AMD EPYC).", "Together these used 13 vCPU-minutes."]}}